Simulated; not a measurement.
{"material": "amorphous Zr₁O₁.₇₁N₀.₁₉ on SiGe₃", "family": "amorphous insulators on silicon, germanium and other cubic channels", "design": {"channel": "SiGe3", "host": "Zr", "guest": null, "share": 0.1, "nitrogen": 0.1}, "what": "one periodic stack of amorphous Zr₁O₁.₇₁N₀.₁₉ and SiGe₃(001), with two interfaces", "formula": "Zr42Ge64N10O85Si24", "method": "A stack is periodic, with two abrupt interfaces on SiGe₃(001), and has no native oxide, interlayer, hydrogen or fixed charge. The insulator has just enough extra anions to take the electrons of the faces' cut bonds. The channel is an unstrained, ordered cell of eight atoms, and not a random alloy. The insulator was melted and quenched between the faces by the learned potential PET-MAD, with every mass set to 25 u, under restraints that keep the channel whole, its back bonds free of anions, the anions apart and the film unpolarised. Then r²SCAN relaxed it for up to about eight steps at one k-point, with the channel's inner planes held, and lined up the two sides by the potentials at their atoms. The insulator's edges are medians over 6 cells of the glass alone, which PET-MAD quenched and r²SCAN relaxed. They are from PBE0 with 1/ε∞ of exact exchange, in one snapshot of PET-MAD's zero-point and 300 K vibrations. The channel's edges are HSE06's at r²SCAN's lattice, with the valence edge raised as spin–orbit coupling raises r²SCAN's. The code is our DFT code, but for the channel's lattice and spin–orbit shift and the glass's ε∞, which are VASP's.", "check_against_measurements": {"summary": "This method failed its check, against internal photoemission from one group on 12 channels and photoemission from seven groups on silicon. Between channels, a change in the insulator's conduction edge over the channel's valence edge was 0.68 eV off (root mean square), where 0.5 was allowed and predicting no change gives 0.70. A change of insulator was 0.69 eV off for electrons, against 0.64, and 0.87 for holes, against 0.92. Without silica, both were about twice as far off as predicting no change. Against internal photoemission, the conduction edges of insulators other than silica lay 0.5 eV too low on silicon, on average, and 0.5 eV too high on germanium. Barriers for holes were 0.7 eV too high on average, and Al₂O₃'s and HfO₂'s on silicon 0.9 to 2.3 eV too high. Nine of the alloy channels weren't compared, SiGe among them. The channel's gap, which the barrier for electrons subtracts, is unchecked, as are the density, the permittivity and the bonds.", "properties": {}}, "caveats": ["The potential feels no long-range field, and it sets where the ions near the interface end up, and so the interface's dipole. Melting eight pairs again in r²SCAN moved their mean barriers by up to 0.7 eV, and the standard errors leave that out.", "A stack has a gap if r²SCAN gives it over 0.3 eV at its one k-point. The others are averaged in, and the mean is unsound if they are the majority.", "By our own rule, a cell is partly crystallised if its cations' strongest Bragg peak is over half a perfect crystal's. Glassy ones have 0.15 to 0.4 of it, and some lie between.", "The hybrid's gaps of these glasses can miss those of real films by about 2 eV either way. Silica's is 9.9 eV against a measured 8.9 (Afanas'ev and Stesmans, 2000)."], "this_stack": {"electron_barrier_ev": 2.078, "hole_barrier_ev": 1.842, "r2scan_gap_at_one_k_point_ev": 0.502}, "mean_of_all_stacks": {"electron_barrier_ev": 1.486, "hole_barrier_ev": 2.434, "percent_with_a_gap": 100.0}, "partly_crystallised": false, "strongest_bragg_peak_of_the_cations": 0.31, "mean_atom_of_the_channel_faces": {"bonds_to_insulator_anions": 1.875, "bonds_to_insulator_cations": 0.0, "bonds_along_the_face": 0.0, "share_with_under_four_bonds": 0.125}, "largest_force_left_ev_angstrom": 0.111, "quench_ps": 13.8, "structure_from_learned_potential": {"lattice_angstrom": [[11.229, 0.0, 0.0], [0.0, 11.229, 0.0], [0.0, 0.0, 31.012]], "sites_fractional": [["Ge", 0.9821, 0.9951, 0.4682], ["Ge", 0.2708, 0.2615, 0.4528], ["Ge", 0.033, 0.5136, 0.4523], ["Ge", 0.2278, 0.7444, 0.4542], ["Ge", 0.5293, 0.0203, 0.4536], ["Ge", 0.7482, 0.2199, 0.4528], ["Ge", 0.4686, 0.4813, 0.4511], ["Ge", 0.7672, 0.7738, 0.4486], ["Ge", 0.3794, 0.1218, 0.4073], ["Ge", 0.3677, 0.6305, 0.407], ["Ge", 0.8887, 0.113, 0.407], ["Ge", 0.8801, 0.6202, 0.4086], ["Si", 0.1362, 0.3745, 0.4057], ["Si", 0.1133, 0.8866, 0.4111], ["Si", 0.6293, 0.3731, 0.411], ["Si", 0.6297, 0.8843, 0.403], ["Si", 0.2468, 0.9973, 0.3649], ["Si", 0.2511, 0.5015, 0.3616], ["Si", 0.7549, 0.0029, 0.3607], ["Si", 0.7477, 0.4979, 0.3648], ["Ge", 0.0032, 0.2524, 0.3634], ["Ge", 0.003, 0.753, 0.3637], ["Ge", 0.5045, 0.2528, 0.3634], ["Ge", 0.5018, 0.7527, 0.3631], ["Ge", 0.1264, 0.1236, 0.3168], ["Ge", 0.3736, 0.3764, 0.3168], ["Ge", 0.1264, 0.6236, 0.3168], ["Ge", 0.3736, 0.8764, 0.3168], ["Ge", 0.6264, 0.1236, 0.3168], ["Ge", 0.8736, 0.3764, 0.3168], ["Ge", 0.6264, 0.6236, 0.3168], ["Ge", 0.8736, 0.8764, 0.3168], ["Ge", 0.0014, 0.9986, 0.2706], ["Ge", 0.2486, 0.2514, 0.2706], ["Ge", 0.0014, 0.4986, 0.2706], ["Ge", 0.2486, 0.7514, 0.2706], ["Ge", 0.5014, 0.9986, 0.2706], ["Ge", 0.7486, 0.2514, 0.2706], ["Ge", 0.5014, 0.4986, 0.2706], ["Ge", 0.7486, 0.7514, 0.2706], ["Ge", 0.3736, 0.1236, 0.2253], ["Ge", 0.3736, 0.6236, 0.2253], ["Ge", 0.8736, 0.1236, 0.2253], ["Ge", 0.8736, 0.6236, 0.2253], ["Si", 0.1264, 0.3764, 0.2253], ["Si", 0.1264, 0.8764, 0.2253], ["Si", 0.6264, 0.3764, 0.2253], ["Si", 0.6264, 0.8764, 0.2253], ["Si", 0.2486, 0.9986, 0.181], ["Si", 0.2486, 0.4986, 0.181], ["Si", 0.7486, 0.9986, 0.181], ["Si", 0.7486, 0.4986, 0.181], ["Ge", 0.0014, 0.2514, 0.181], ["Ge", 0.0014, 0.7514, 0.181], ["Ge", 0.5014, 0.2514, 0.181], ["Ge", 0.5014, 0.7514, 0.181], ["Ge", 0.1264, 0.1236, 0.1358], ["Ge", 0.3736, 0.3764, 0.1358], ["Ge", 0.1264, 0.6236, 0.1358], ["Ge", 0.3736, 0.8764, 0.1358], ["Ge", 0.6264, 0.1236, 0.1358], ["Ge", 0.8736, 0.3764, 0.1358], ["Ge", 0.6264, 0.6236, 0.1358], ["Ge", 0.8736, 0.8764, 0.1358], ["Ge", 0.0007, 0.0013, 0.0887], ["Ge", 0.2528, 0.2466, 0.0863], ["Ge", 0.0058, 0.4997, 0.0892], ["Ge", 0.2477, 0.7487, 0.0888], ["Ge", 0.4993, 0.0055, 0.0863], ["Ge", 0.7467, 0.2487, 0.0867], ["Ge", 0.5063, 0.4965, 0.0894], ["Ge", 0.7472, 0.7503, 0.0873], ["Ge", 0.3747, 0.1241, 0.0343], ["Ge", 0.3762, 0.616, 0.045], ["Ge", 0.8726, 0.119, 0.0406], ["Ge", 0.8782, 0.6206, 0.0438], ["Si", 0.1325, 0.3798, 0.0435], ["Si", 0.1256, 0.8766, 0.0446], ["Si", 0.6284, 0.381, 0.041], ["Si", 0.6241, 0.8796, 0.0418], ["Si", 0.2633, 0.9637, 0.9975], ["Si", 0.2642, 0.4906, 0.9979], ["Si", 0.7651, 0.9771, 0.9963], ["Si", 0.7738, 0.4836, 0.9993], ["Ge", 0.9811, 0.2786, 0.001], ["Ge", 0.9851, 0.7692, 0.998], ["Ge", 0.485, 0.29, 0.9873], ["Ge", 0.4665, 0.774, 0.003], ["O", 0.4208, 0.9239, 0.7253], ["O", 0.3574, 0.3988, 0.9712], ["O", 0.2514, 0.3961, 0.684], ["O", 0.595, 0.1353, 0.861], ["O", 0.5985, 0.5794, 0.5952], ["N", 0.6143, 0.3876, 0.5464], ["O", 0.1891, 0.9943, 0.8004], ["Zr", 0.9545, 0.3983, 0.56], ["O", 0.4977, 0.5748, 0.9152], ["O", 0.4637, 0.151, 0.6777], ["O", 0.1133, 0.293, 0.5674], ["Zr", 0.0845, 0.1056, 0.9091], ["Zr", 0.6647, 0.5753, 0.5366], ["O", 0.9055, 0.551, 0.7789], ["O", 0.5546, 0.9709, 0.6393], ["O", 0.3559, 0.7424, 0.6025], ["Zr", 0.1322, 0.8255, 0.8202], ["O", 0.9962, 0.4465, 0.5006], ["O", 0.9787, 0.8802, 0.8524], ["Zr", 0.9287, 0.5698, 0.8423], ["O", 0.0748, 0.7682, 0.607], ["Zr", 0.219, 0.7763, 0.6464], ["Zr", 0.6905, 0.2248, 0.549], ["O", 0.9855, 0.8116, 0.7741], ["O", 0.0479, 0.2545, 0.9459], ["O", 0.1737, 0.1299, 0.7196], ["Zr", 0.8564, 0.9142, 0.8038], ["O", 0.047, 0.4938, 0.6075], ["Zr", 0.9551, 0.6263, 0.645], ["Zr", 0.6846, 0.7054, 0.7225], ["O", 0.3458, 0.9994, 0.5724], ["O", 0.262, 0.1862, 0.6225], ["O", 0.7197, 0.0326, 0.9515], ["N", 0.3666, 0.3744, 0.4769], ["O", 0.3922, 0.2246, 0.5559], ["O", 0.8805, 0.079, 0.7889], ["Zr", 0.1172, 0.1024, 0.6577], ["Zr", 0.2054, 0.4657, 0.8215], ["Zr", 0.1166, 0.3467, 0.7217], ["Zr", 0.4696, 0.1204, 0.6106], ["Zr", 0.4139, 0.4296, 0.8991], ["O", 0.0875, 0.698, 0.6841], ["O", 0.22, 0.8071, 0.881], ["O", 0.7339, 0.7917, 0.7793], ["O", 0.8168, 0.2668, 0.5021], ["Zr", 0.5659, 0.1617, 0.794], ["O", 0.8455, 0.2352, 0.8832], ["Zr", 0.5516, 0.514, 0.7944], ["Zr", 0.5665, 0.0029, 0.7067], ["O", 0.6753, 0.8068, 0.9222], ["Zr", 0.5517, 0.299, 0.7005], ["N", 0.869, 0.3813, 0.9778], ["N", 0.349, 0.8517, 0.9754], ["O", 0.5901, 0.7005, 0.6642], ["N", 0.649, 0.1115, 0.4799], ["O", 0.8363, 0.6929, 0.8776], ["Zr", 0.2418, 0.1721, 0.8222], ["Zr", 0.5724, 0.8092, 0.8097], ["Zr", 0.1975, 0.3755, 0.6226], ["O", 0.8432, 0.7626, 0.6263], ["O", 0.1718, 0.3101, 0.785], ["O", 0.7497, 0.9261, 0.8576], ["O", 0.0187, 0.7612, 0.9417], ["O", 0.7734, 0.4599, 0.8872], ["N", 0.5062, 0.9137, 0.4961], ["Zr", 0.6889, 0.4149, 0.6207], ["N", 0.0974, 0.6357, 0.8341], ["Zr", 0.959, 0.9125, 0.6042], ["O", 0.6342, 0.1538, 0.7331], ["O", 0.4799, 0.8823, 0.8653], ["O", 0.5912, 0.9815, 0.7837], ["Zr", 0.6108, 0.9844, 0.9004], ["O", 0.33, 0.6537, 0.6807], ["Zr", 0.2603, 0.9743, 0.7399], ["O", 0.6985, 0.8807, 0.6955], ["O", 0.8177, 0.5067, 0.651], ["Zr", 0.6667, 0.6318, 0.9052], ["Zr", 0.9302, 0.3769, 0.9121], ["Zr", 0.0314, 0.6524, 0.7455], ["O", 0.8594, 0.6592, 0.7083], ["O", 0.9334, 0.3171, 0.7521], ["O", 0.256, 0.073, 0.8793], ["O", 0.7074, 0.7248, 0.4986], ["O", 0.5953, 0.2492, 0.6158], ["O", 0.2001, 0.0176, 0.9546], ["Zr", 0.4291, 0.3943, 0.5429], ["Zr", 0.6747, 0.9318, 0.5264], ["O", 0.368, 0.5287, 0.7984], ["Zr", 0.8353, 0.449, 0.7194], ["O", 0.6141, 0.6418, 0.8391], ["O", 0.5042, 0.5546, 0.5013], ["O", 0.061, 0.1683, 0.8482], ["O", 0.0628, 0.2718, 0.6624], ["Zr", 0.8656, 0.8545, 0.9077], ["O", 0.006, 0.5365, 0.9083], ["O", 0.6006, 0.0693, 0.563], ["O", 0.9548, 0.0072, 0.9222], ["O", 0.3013, 0.3221, 0.8549], ["O", 0.531, 0.4484, 0.6618], ["O", 0.6803, 0.5271, 0.7457], ["O", 0.8208, 0.5266, 0.5607], ["O", 0.5408, 0.4055, 0.8515], ["O", 0.007, 0.4895, 0.7005], ["O", 0.7241, 0.2817, 0.8128], ["Zr", 0.3398, 0.9349, 0.9071], ["O", 0.7986, 0.9398, 0.5757], ["O", 0.5372, 0.3052, 0.9321], ["O", 0.8559, 0.8662, 0.9833], ["O", 0.2063, 0.1679, 0.4922], ["O", 0.7125, 0.5695, 0.9647], ["O", 0.2792, 0.7921, 0.5045], ["O", 0.9681, 0.9988, 0.6572], ["O", 0.8207, 0.2977, 0.5884], ["Zr", 0.4012, 0.8491, 0.5465], ["O", 0.1229, 0.6339, 0.4696], ["Zr", 0.9094, 0.241, 0.8123], ["Zr", 0.1463, 0.649, 0.9074], ["Zr", 0.4418, 0.5864, 0.6325], ["O", 0.8383, 0.9004, 0.4756], ["O", 0.3878, 0.1299, 0.7865], ["N", 0.3414, 0.4701, 0.5948], ["Zr", 0.6757, 0.2973, 0.8767], ["Zr", 0.3293, 0.6504, 0.7467], ["O", 0.7228, 0.3339, 0.6859], ["O", 0.1728, 0.5315, 0.7567], ["O", 0.5202, 0.3431, 0.7621], ["O", 0.2175, 0.9363, 0.6727], ["O", 0.1982, 0.5819, 0.9665], ["O", 0.994, 0.3963, 0.8438], ["O", 0.4694, 0.0292, 0.9332], ["N", 0.2219, 0.785, 0.7603], ["Zr", 0.6692, 0.8293, 0.6288], ["N", 0.511, 0.694, 0.7626], ["Zr", 0.2164, 0.141, 0.5568], ["O", 0.584, 0.8145, 0.5687], ["O", 0.0924, 0.0336, 0.5862], ["O", 0.265, 0.5276, 0.8838]]}, "structure_after_r2scan": {"lattice_angstrom": [[11.229, 0.0, 0.0], [0.0, 11.229, 0.0], [0.0, 0.0, 31.012]], "sites_fractional": [["Ge", 0.9757, 0.9884, 0.4709], ["Ge", 0.2655, 0.2599, 0.4539], ["Ge", 0.0273, 0.5135, 0.4525], ["Ge", 0.2242, 0.742, 0.4543], ["Ge", 0.5273, 0.0206, 0.4551], ["Ge", 0.7462, 0.2219, 0.4574], ["Ge", 0.4645, 0.4796, 0.4533], ["Ge", 0.7608, 0.7694, 0.4485], ["Ge", 0.3768, 0.1212, 0.4079], ["Ge", 0.3681, 0.6297, 0.4072], ["Ge", 0.8878, 0.1141, 0.4086], ["Ge", 0.8777, 0.6207, 0.4081], ["Si", 0.1313, 0.3732, 0.4065], ["Si", 0.1112, 0.887, 0.4104], ["Si", 0.6284, 0.3734, 0.4122], ["Si", 0.6263, 0.8837, 0.4034], ["Si", 0.2463, 0.9962, 0.3647], ["Si", 0.2494, 0.4997, 0.3627], ["Si", 0.7539, 0.0033, 0.3623], ["Si", 0.7467, 0.497, 0.3648], ["Ge", 0.0012, 0.2511, 0.3633], ["Ge", 0.0029, 0.7533, 0.3638], ["Ge", 0.5038, 0.2521, 0.3645], ["Ge", 0.5009, 0.7525, 0.3627], ["Ge", 0.1264, 0.1236, 0.3168], ["Ge", 0.3736, 0.3764, 0.3168], ["Ge", 0.1264, 0.6236, 0.3168], ["Ge", 0.3736, 0.8764, 0.3168], ["Ge", 0.6264, 0.1236, 0.3168], ["Ge", 0.8736, 0.3764, 0.3168], ["Ge", 0.6264, 0.6236, 0.3168], ["Ge", 0.8736, 0.8764, 0.3168], ["Ge", 0.0014, 0.9986, 0.2706], ["Ge", 0.2486, 0.2514, 0.2706], ["Ge", 0.0014, 0.4986, 0.2706], ["Ge", 0.2486, 0.7514, 0.2706], ["Ge", 0.5014, 0.9986, 0.2706], ["Ge", 0.7486, 0.2514, 0.2706], ["Ge", 0.5014, 0.4986, 0.2706], ["Ge", 0.7486, 0.7514, 0.2706], ["Ge", 0.3736, 0.1236, 0.2253], ["Ge", 0.3736, 0.6236, 0.2253], ["Ge", 0.8736, 0.1236, 0.2253], ["Ge", 0.8736, 0.6236, 0.2253], ["Si", 0.1264, 0.3764, 0.2253], ["Si", 0.1264, 0.8764, 0.2253], ["Si", 0.6264, 0.3764, 0.2253], ["Si", 0.6264, 0.8764, 0.2253], ["Si", 0.2486, 0.9986, 0.181], ["Si", 0.2486, 0.4986, 0.181], ["Si", 0.7486, 0.9986, 0.181], ["Si", 0.7486, 0.4986, 0.181], ["Ge", 0.0014, 0.2514, 0.181], ["Ge", 0.0014, 0.7514, 0.181], ["Ge", 0.5014, 0.2514, 0.181], ["Ge", 0.5014, 0.7514, 0.181], ["Ge", 0.1264, 0.1236, 0.1358], ["Ge", 0.3736, 0.3764, 0.1358], ["Ge", 0.1264, 0.6236, 0.1358], ["Ge", 0.3736, 0.8764, 0.1358], ["Ge", 0.6264, 0.1236, 0.1358], ["Ge", 0.8736, 0.3764, 0.1358], ["Ge", 0.6264, 0.6236, 0.1358], ["Ge", 0.8736, 0.8764, 0.1358], ["Ge", 0.9985, 0.0023, 0.0895], ["Ge", 0.2514, 0.2473, 0.087], ["Ge", 0.0035, 0.5009, 0.09], ["Ge", 0.2471, 0.7495, 0.0893], ["Ge", 0.4961, 0.0073, 0.0873], ["Ge", 0.7454, 0.2485, 0.0872], ["Ge", 0.5043, 0.4974, 0.0901], ["Ge", 0.7466, 0.7508, 0.0885], ["Ge", 0.3708, 0.124, 0.0347], ["Ge", 0.3718, 0.6125, 0.0452], ["Ge", 0.8699, 0.1183, 0.0407], ["Ge", 0.8745, 0.6203, 0.0443], ["Si", 0.1272, 0.3778, 0.0447], ["Si", 0.1219, 0.8763, 0.0458], ["Si", 0.6251, 0.3805, 0.0421], ["Si", 0.6212, 0.8799, 0.044], ["Si", 0.2571, 0.9662, 0.999], ["Si", 0.2568, 0.4875, 0.9992], ["Si", 0.7597, 0.9753, 0.9983], ["Si", 0.7677, 0.4836, 0.0008], ["Ge", 0.9755, 0.2791, 0.002], ["Ge", 0.9802, 0.7697, 1.0], ["Ge", 0.4804, 0.2889, 0.9895], ["Ge", 0.4576, 0.7784, 0.0067], ["O", 0.3994, 0.9217, 0.7303], ["O", 0.3492, 0.3929, 0.9736], ["O", 0.2322, 0.3985, 0.6839], ["O", 0.5937, 0.1296, 0.8641], ["O", 0.5842, 0.5919, 0.6013], ["N", 0.5988, 0.3879, 0.5533], ["O", 0.1848, 0.9844, 0.8001], ["Zr", 0.9341, 0.3913, 0.5583], ["O", 0.4876, 0.5649, 0.9185], ["O", 0.4491, 0.137, 0.6776], ["O", 0.0902, 0.2858, 0.568], ["Zr", 0.0732, 0.1025, 0.9099], ["Zr", 0.6483, 0.5839, 0.5415], ["O", 0.892, 0.551, 0.78], ["O", 0.5289, 0.9463, 0.6402], ["O", 0.3475, 0.7351, 0.6028], ["Zr", 0.1156, 0.8218, 0.822], ["O", 0.9819, 0.4518, 0.5007], ["O", 0.9652, 0.8786, 0.8538], ["Zr", 0.9148, 0.5676, 0.8433], ["O", 0.0482, 0.7612, 0.6053], ["Zr", 0.1982, 0.7654, 0.6418], ["Zr", 0.677, 0.2178, 0.5536], ["O", 0.9679, 0.81, 0.776], ["O", 0.0394, 0.2531, 0.947], ["O", 0.1568, 0.111, 0.7199], ["Zr", 0.8371, 0.9099, 0.8058], ["O", 0.0228, 0.4872, 0.608], ["Zr", 0.9315, 0.625, 0.6438], ["Zr", 0.67, 0.6965, 0.7277], ["O", 0.3337, 0.9923, 0.5729], ["O", 0.2416, 0.1843, 0.6226], ["O", 0.7095, 0.0281, 0.9538], ["N", 0.3625, 0.3723, 0.4775], ["O", 0.3836, 0.2174, 0.5583], ["O", 0.8591, 0.0765, 0.7915], ["Zr", 0.0991, 0.0961, 0.6583], ["Zr", 0.186, 0.457, 0.8237], ["Zr", 0.0996, 0.3484, 0.7228], ["Zr", 0.4594, 0.1057, 0.6111], ["Zr", 0.3993, 0.4237, 0.9008], ["O", 0.0671, 0.692, 0.682], ["O", 0.2067, 0.8046, 0.8825], ["O", 0.7161, 0.7807, 0.7844], ["O", 0.8093, 0.269, 0.5078], ["Zr", 0.5662, 0.1535, 0.796], ["O", 0.8359, 0.2355, 0.8851], ["Zr", 0.5327, 0.5033, 0.7959], ["Zr", 0.5469, 0.99, 0.7073], ["O", 0.6636, 0.8018, 0.925], ["Zr", 0.5403, 0.2845, 0.7007], ["N", 0.8625, 0.3807, 0.9797], ["N", 0.3399, 0.8505, 0.9784], ["O", 0.5586, 0.6803, 0.6741], ["N", 0.6451, 0.1122, 0.4817], ["O", 0.8245, 0.6905, 0.8793], ["Zr", 0.2319, 0.1659, 0.8222], ["Zr", 0.5511, 0.7997, 0.8125], ["Zr", 0.1727, 0.3704, 0.6232], ["O", 0.8124, 0.7671, 0.6235], ["O", 0.1597, 0.3018, 0.785], ["O", 0.742, 0.9258, 0.8618], ["O", 0.0105, 0.7571, 0.944], ["O", 0.7626, 0.4584, 0.889], ["N", 0.4993, 0.9149, 0.497], ["Zr", 0.6735, 0.4097, 0.6228], ["N", 0.0838, 0.6329, 0.8369], ["Zr", 0.9394, 0.9137, 0.6031], ["O", 0.6198, 0.1394, 0.7327], ["O", 0.4676, 0.8761, 0.8687], ["O", 0.5825, 0.9711, 0.7864], ["Zr", 0.599, 0.9791, 0.903], ["O", 0.3054, 0.6467, 0.6807], ["Zr", 0.2318, 0.9503, 0.7372], ["O", 0.6753, 0.8639, 0.6968], ["O", 0.7931, 0.5103, 0.6539], ["Zr", 0.6553, 0.6266, 0.9065], ["Zr", 0.9206, 0.3762, 0.9137], ["Zr", 0.0145, 0.6523, 0.7446], ["O", 0.8438, 0.6607, 0.7091], ["O", 0.9195, 0.315, 0.7541], ["O", 0.2409, 0.0659, 0.8798], ["O", 0.704, 0.7238, 0.4995], ["O", 0.5866, 0.2347, 0.6181], ["O", 0.1916, 0.0187, 0.9566], ["Zr", 0.4152, 0.3862, 0.5451], ["Zr", 0.6726, 0.9226, 0.5271], ["O", 0.3492, 0.5129, 0.7978], ["Zr", 0.8196, 0.4444, 0.7211], ["O", 0.5958, 0.6337, 0.8418], ["O", 0.4981, 0.5535, 0.5033], ["O", 0.0461, 0.1617, 0.8491], ["O", 0.0474, 0.2669, 0.6647], ["Zr", 0.8551, 0.8513, 0.9099], ["O", 0.9942, 0.5352, 0.9099], ["O", 0.5924, 0.0571, 0.5659], ["O", 0.9463, 0.0021, 0.9254], ["O", 0.2752, 0.3167, 0.8589], ["O", 0.512, 0.4327, 0.6612], ["O", 0.6674, 0.521, 0.7496], ["O", 0.8017, 0.5239, 0.5639], ["O", 0.5242, 0.396, 0.8535], ["O", 0.988, 0.4862, 0.7009], ["O", 0.7134, 0.2808, 0.8151], ["Zr", 0.3268, 0.9327, 0.9086], ["O", 0.8147, 0.97, 0.5626], ["O", 0.5305, 0.3, 0.9346], ["O", 0.8481, 0.8625, 0.9863], ["O", 0.2008, 0.1707, 0.4942], ["O", 0.705, 0.5689, 0.9664], ["O", 0.2723, 0.789, 0.5052], ["O", 0.9465, 0.0013, 0.6565], ["O", 0.805, 0.2946, 0.5918], ["Zr", 0.3955, 0.8449, 0.5463], ["O", 0.1247, 0.6275, 0.4695], ["Zr", 0.8987, 0.2368, 0.8139], ["Zr", 0.1363, 0.6454, 0.9078], ["Zr", 0.4187, 0.5713, 0.6355], ["O", 0.8332, 0.8967, 0.4732], ["O", 0.3915, 0.1403, 0.7973], ["N", 0.3209, 0.4623, 0.595], ["Zr", 0.6646, 0.2937, 0.8789], ["Zr", 0.3084, 0.6369, 0.7467], ["O", 0.7099, 0.3285, 0.6876], ["O", 0.1511, 0.5236, 0.7579], ["O", 0.5133, 0.3355, 0.7618], ["O", 0.1967, 0.9217, 0.6698], ["O", 0.1918, 0.577, 0.9672], ["O", 0.9871, 0.3952, 0.8447], ["O", 0.4561, 0.0285, 0.9344], ["N", 0.1953, 0.7682, 0.7605], ["Zr", 0.632, 0.7937, 0.6331], ["N", 0.489, 0.6844, 0.7665], ["Zr", 0.2024, 0.1356, 0.5586], ["O", 0.5828, 0.8035, 0.5667], ["O", 0.0829, 0.024, 0.5876], ["O", 0.2566, 0.5272, 0.884]]}, "definitions": "The barrier for holes is the channel's valence edge less the insulator's, and that for electrons is the insulator's conduction edge less the channel's. By our own rule, the glass's valence edge passes over one filled level for every 20 anions, which in oxides usually puts it 0.2 to 0.7 eV under the highest, and with nitrogen can put it further. Its conduction edge passes over up to as many empty levels that are spread over fewer than ten atoms.", "run_times": ["r²SCAN and HSE06 on the channel's crystal in our DFT code (8 atoms): 227 s on 16 vCPUs (AMD EPYC).", "melt, quench and vibrations of the glass with PET-MAD, 6 runs (99 atoms): 1,173 to 2,043 s each on 4 vCPUs (AMD EPYC, Intel Xeon).", "r²SCAN relaxation of the glass in our DFT code, 6 runs (99 atoms): 108 to 392 s each on 16 vCPUs (AMD EPYC).", "levels of the glass in our DFT code, once with HSE06 and twice with dielectric-dependent PBE0, 6 runs (99 atoms): 217 to 528 s each on 16 vCPUs (AMD EPYC, Intel Xeon).", "melt and quench of the insulator on the channel with PET-MAD, 10 runs (225 atoms): 585 to 3,110 s each on 16 vCPUs (AMD EPYC, Intel Xeon).", "r²SCAN relaxation of the stack in our DFT code, 10 runs (225 atoms): 145 to 624 s each on 16 vCPUs (AMD EPYC, Intel Xeon)."]}